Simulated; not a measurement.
{"step": "Ir(EtCp)(chd)* → Ir(chd)* + (EtCp)*", "covered_by": "(EtCp)*, 2 in the cell, or 1.2 a nm²", "abbreviations": {"EtCp": "ethylcyclopentadienyl, C7H9", "chd": "1,3-cyclohexadiene, C6H8"}, "face": "Ir(111)", "about": "Part of a network of reactions for the thermal atomic layer deposition of Ir on itself. The slab was cut from the crystal at rev-vdW-DF2's lattice (a = 3.859 Å), and is 11.1 Å thick, with its lowest 67% of atoms held. In rev-vdW-DF2's tests of this slab with Cl, CO and an adatom, a finer k-mesh than the energies' moved an energy of adsorption by up to 0.02 eV (1.0%), a wider cell (where the site was the same) by 0.05 eV (2.3%), and more held layers by 0.06 eV (2.9%), where the percentages are of those energies' mean size.", "method": "Plane-wave PAW DFT in our DFT code. rev-vdW-DF2 made the structures and vibrations, from starts that learned potentials proposed, and r²SCAN+rVV10, optB88-vdW and RPBE are single points on those structures. optB88-vdW is close kin to rev-vdW-DF2, so their agreement shows little. RPBE has no dispersion, so it binds large fragments too weakly, to the slab and to each other. A star marks what is adsorbed. Energies are electronic, with no zero-point energy unless they say so. PET-MAD ran with D3 dispersion. The slab is Ir150, with its lowest 100 atoms held, in a cell of 1.61 nm² by 32.5 Å, with a dipole correction. Its k-mesh is 2×2 shifted for structures and 3×3 shifted for energies, which are extrapolated from a Gaussian smearing of 0.2 eV. Each energy had a search for lower electronic states. rev-vdW-DF2's also tested for a magnet, and the other methods have spin only where it found one. In a bond or a structure the slab's atoms are marked (s) and the layer's (l), and z is from the slab's highest atom under the layer alone. Atoms count as bonded within 1.22 times the sum of their covalent radii plus 0.1 Å, and hollows of different stacking aren't told apart. Wavenumbers are with the slab held still, so by the reduced mass the stretch of a bond to one of its atoms is too low, by up to about half where that atom is much the lighter. The layer is held still too, so the stretch of a heavy atom's bond to one of its light atoms can be several times too low. The layer's copies are spectators, and whatever the equation names is added to them. Every structure has that same count, which stay whole on the slab but are arranged anew, and its energy is taken against the layer alone, as its own search arranged it, which needn't be the lowest way. What is added can squeeze the spectators into the rest of a small cell, which can cost more than on a wide face at this coverage. Only a metal atom that is added, bare or in a complex, may bond to spectators, and not if one of its ligands is their like. Any other bond to one counts as another species, and so as another step. Whether such a layer would form, or last at a process's temperature, isn't tested here. Each reactant and product is at its lowest found, in a cell of its own with the whole layer. But Ir(EtCp)(chd)* was sought by landing the free molecule, so a lower form may lie behind a barrier. A path may pass through such a form, and the values still count from the given one.", "the_layer_alone_in_rev-vdW-DF2": {"copies_by_their_bonds": {"C to 1 Ir (×5)": 2}}, "search": "The learned potential PET-MAD began 64 scans, tried tops in 224 further arrangements of the spectators, and refined the lowest. DFT tried 3 of its lowest paths, and a lower one may exist. Moves between sites, of the spectators too, are taken to be faster than the step.", "known_errors": ["Against 15 barriers of small molecules on Ru, Rh, Ir and NiAl, derived from measurements (three are those of functionals that match molecular beams, one of them RPBE), the mean absolute error was 0.41 eV (46% of the mean size) in rev-vdW-DF2, 0.50 (55%) in r²SCAN+rVV10, 0.35 (39%) in optB88-vdW and 0.16 (18%) in RPBE. On average rev-vdW-DF2 put the 7 from the gas 0.56 eV (77%) too low, the 5 splittings on the surface 0.29 eV (31%) too low and the 3 recombinations 0.28 eV (22%) too high. In rev-vdW-DF2, 29 differences between them of over 0.2 eV (0.87 on average) were 58% off, and 86% had the right sign. So rev-vdW-DF2 missed our pass mark (0.2 eV and 25%, with differences under 50% off and 85% right in sign). RPBE met it. Trends between faces are barely tested. No measured case had a halogen, a precursor or a large ligand, or was on Mo or a silicide.", "In all 26 whole reactions that were checked against tabulated enthalpies (of metal halides, carbonyls and RuO₄), all four methods put the way from the gaseous precursor to the film too far uphill, by a mean 1.6 to 1.9 eV a molecule (47% to 57% of the mean size). Their spread doesn't show this error, and how it's shared among the steps is unknown.", "That check is of clean faces. Among spectators only two values were checked, water's binding among O on Ru and CO's barrier to burning among O on Rh (with 0.44 of a layer, against the measured 0.5), and the mean absolute error was 0.18 eV (20% of the mean size) in rev-vdW-DF2, 0.33 (37%) in r²SCAN+rVV10, 0.18 (21%) in optB88-vdW and 0.27 (30%) in RPBE. These are too few for a pass.", "A lower arrangement may exist. A fragment that is no step's reactant has seldom had such a start.", "Of 161 random states and tops on covered faces, a search twice as long from another seed found one lower by over 0.1 eV for 29 (18%), by 1.12 eV at most, and only a higher one for 25. It found one for 1 of the 2 that had none.", "In 14 random cases with no spin in the narrower cells, VASP's r²SCAN+rVV10 gave the saddles' heights over their two ends within 0.008 eV of this program's on average (1.0% of their mean size), and 0.04 eV at worst."], "outcome": "The top is a saddle that was converged on DFT's forces, with a negative curvature along its mode. DFT relaxations from its two sides gave the structures before and after it. Those could stop at 0.05 eV/Å, so either may be a shelf and no true minimum. It's the highest point of a path of several stages, not all of which DFT followed. The saddle's mode hardly changes the reacting Ir–C distance, so it's mainly another motion, such as a turn, a slide or an approach to the slab.", "top_above_the_reactants_eV": {"covered": {"rev-vdW-DF2": 0.7, "r²SCAN+rVV10": 0.64, "optB88-vdW": 0.81, "RPBE": 1.49, "range": "0.85 eV, 93% of their mean size (0.17 eV without RPBE)"}, "clean": {"rev-vdW-DF2": 0.42, "r²SCAN+rVV10": 0.38, "optB88-vdW": 0.55, "RPBE": 1.06}}, "top_above_the_free_molecule_eV": {"covered": {"rev-vdW-DF2": -0.3, "r²SCAN+rVV10": -0.7, "optB88-vdW": -0.39, "RPBE": 2.51, "range": "3.21 eV, 329% of their mean size (0.40 eV without RPBE)", "signs": "differ, but only by RPBE's"}, "clean": {"rev-vdW-DF2": -0.87, "r²SCAN+rVV10": -1.33, "optB88-vdW": -0.84, "RPBE": 1.61}}, "rise_of_the_top_from_the_clean_face_eV": {"rev-vdW-DF2": 0.57, "r²SCAN+rVV10": 0.64, "optB88-vdW": 0.45, "RPBE": 0.9, "range": "0.45 eV, 70% of their mean size (0.19 eV without RPBE)", "signs": "agree"}, "rates": {"about": "By transition-state theory, at kT/h over the highest in free energy of the top and the two sides, with no tunnelling, diffusion or count of equivalent paths. Where two fragments meet, a constant is per site, and is to be multiplied by both coverages. The adsorbate's atoms vibrate harmonically on a rigid slab, with imaginary modes and those under 50 cm⁻¹ raised to that, which understates the entropy of what is loosely bound. They leave out the layer's own vibrations and the entropy of its arrangements. The products apart have no energy here, so no rise to them is counted.", "°C": [200, 300, 400], "forward": {"rev-vdW-DF2_zero_point_change_to_the_top_eV": -0.11, "rev-vdW-DF2_prefactor_over_the_top_at_300_°C_per_s": "3.8e+11", "log10_rate_constant_per_s": {"rev-vdW-DF2": [5.3, 6.4, 7.2], "r²SCAN+rVV10": [5.9, 6.9, 7.6], "optB88-vdW": [4.1, 5.4, 6.3], "RPBE": [-3.1, -0.5, 1.3], "range": [9.0, 7.4, 6.3], "range_without_RPBE": [1.8, 1.5, 1.3]}}, "from_the_gas": {"about": "Of an ideal gas that is trapped at every collision, and then either leaves or takes this step, on 15 sites a nm². It assumes a free way to where the path begins, which may be a ready hole in the layer, so the real chance may be orders of magnitude lower.", "collisions_per_site_and_s_at_10_Pa": [4200.0, 3800.0, 3500.0], "log10_chance_per_collision_if_the_way_in_is_free": {"rev-vdW-DF2": [-2.1, -2.8, -3.3], "r²SCAN+rVV10": [0.0, -0.1, -0.5], "optB88-vdW": [-1.1, -2.0, -2.6], "RPBE": [-32.0, -27.5, -24.4], "range": [32.0, 27.4, 23.9], "range_without_RPBE": [2.1, 2.7, 2.8]}}}, "in_rev-vdW-DF2": {"apart": {"Ir(EtCp)(chd)*": "C to 1 Ir; H to 1 Ir"}, "along_the_path": {"before": {"eV_against_the_top_on_the_structures_mesh": -0.13, "parting_Ir1–C16_Å": 2.09, "bonded": "C to 1 Ir (×4)"}, "top": {"eV_against_the_top_on_the_structures_mesh": 0.0, "parting_Ir1–C16_Å": 2.12, "bonded": "C to 1 Ir (×4); H to 1 Ir"}, "after": {"eV_against_the_top_on_the_structures_mesh": -2.79, "parting_Ir1–C16_Å": 3.42, "bonded": "Ir to 3 Ir; C to 1 Ir (×5)"}}, "at_the_top": {"bonds_to_the_slab_Å": {"C9–Ir(s)": [2.31], "C10–Ir(s)": [2.19], "C12–Ir(s)": [2.16], "C14–Ir(s)": [2.05], "H17–Ir(s)": [1.89]}, "own_bonds_Å": {"C2–C6": 1.53, "C6–C9": 1.51, "C9–C10": 1.44, "C10–C12": 1.49, "Ir1–C14": 2.27, "C12–C14": 1.53, "Ir1–H15": 1.84, "C14–H15": 1.19, "Ir1–C16": 2.12, "C9–C16": 1.47, "C14–C16": 1.5, "C16–H17": 1.2, "Ir1–C18": 2.08, "Ir1–C20": 2.12, "C18–C20": 1.45, "Ir1–C22": 2.24, "C20–C22": 1.42, "C22–C24": 1.51, "C24–C27": 1.54, "Ir1–C30": 2.14, "C18–C30": 1.43, "C27–C30": 1.51}, "bader_charge_e": -0.11, "bader_charges_e": {"Ir1": 0.41, "C2": 0.01, "C6": 0.05, "C9": -0.04, "C10": -0.08, "C12": -0.07, "C14": -0.19, "C16": -0.21, "C18": -0.09, "C20": -0.09, "C22": -0.07, "C24": 0.04, "C27": 0.04, "C30": -0.07}, "work_function_eV": {"the_layer_alone": 4.25, "with_it": 3.73}, "wavenumbers_cm-1": "36i 37 61 73 80 85 86 107 148 161 167 210 238 252 280 301 320 386 415 440 457 474 510 552 560 585 599 634 720 735 747 770 807 817 829 853 858 863 868 883 906 909 924 953 969 973 990 995 1014 1043 1044 1056 1087 1102 1126 1159 1163 1202 1216 1242 1246 1252 1295 1307 1316 1352 1368 1375 1387 1394 1405 1417 1434 1444 1447 1465 1948 2107 2775 2847 2880 2889 2906 2912 2923 2965 2979 2999 3020 3044 3061 3067 3078", "to_the_nearest_spectators_Å": ["H13–H(l) 1.92", "H28–H(l) 2.30"], "structure_Å": "Ir1 0.00 0.00 3.12; C2 -0.55 -4.18 3.33; H3 0.04 -4.35 2.41; H4 -0.07 -3.38 3.90; H5 -0.52 -5.10 3.93; C6 -1.99 -3.82 2.98; H7 -2.56 -3.68 3.93; H8 -2.49 -4.64 2.44; C9 -2.16 -2.53 2.21; C10 -3.43 -1.89 2.02; H11 -4.35 -2.33 2.39; C12 -3.30 -0.42 1.84; H13 -3.83 0.21 2.57; C14 -1.78 -0.22 1.73; H15 -1.45 0.78 2.29; C16 -1.10 -1.50 2.11; H17 -0.07 -1.89 1.63; C18 0.98 -0.16 4.95; H19 0.57 -0.81 5.73; C20 0.50 1.21 4.79; H21 -0.31 1.59 5.40; C22 1.04 1.90 3.67; H23 0.55 2.83 3.37; C24 2.49 1.77 3.28; H25 2.60 2.10 2.23; H26 3.09 2.47 3.89; C27 2.99 0.32 3.43; H28 3.34 -0.05 2.44; H29 3.85 0.26 4.12; C30 1.89 -0.59 3.93; H31 2.10 -1.67 3.90; Ir(s) -2.83 -2.50 0.00; Ir(s) -4.09 -0.03 -0.13; Ir(s) -1.41 0.05 -0.27; Ir(s) -0.07 -2.35 -0.20; H(l) -3.63 2.11 2.66; H(l) 4.00 -2.25 2.36"}}, "notes": ["On the clean face, the saddle's mode hardly changes the reacting Ir–C distance, so it's mainly another motion, such as a turn, a slide or an approach to the slab.", "In RPBE the reactant lies above the free molecule at this structure, so barriers and rates from that state mean little there."], "doubts": ["The barrier to getting through the layer from the gas has no estimate here, and may be what limits this step."], "run_times": ["a search for a fragment's layers with the learned potential PET-MAD (262 atoms): 4,219 s on 16 vCPUs (AMD EPYC).", "anneals by molecular dynamics, and relaxations with a learned potential, and not DFT (182 atoms): 118 s on one shared H100.", "relaxations with a learned potential, and not DFT (182 atoms): 2 s on one shared H100.", "rev-vdW-DF2 relaxation of a slab in our DFT code, 4 runs (182 atoms): 279 to 618 s each on 16 vCPUs (AMD EPYC).", "a run of our DFT code that needed more memory (182 atoms): 380 s on 16 vCPUs (AMD EPYC).", "rev-vdW-DF2 single point on a slab in our DFT code, with a search for lower electronic states, 2 runs (182 to 213 atoms): 706 to 934 s each on 32 vCPUs (AMD EPYC).", "a search for a fragment's poses with the learned potential PET-MAD (181 atoms): 1,815 s on 16 vCPUs (AMD EPYC).", "a search for a step's saddles with the learned potential PET-MAD, 2 runs (181 to 213 atoms): 5,127 to 13,170 s each on 16 vCPUs (AMD EPYC).", "a search for a fragment's poses among spectators with the learned potential PET-MAD (213 atoms): 850 s on 16 vCPUs (Intel Xeon).", "rev-vdW-DF2 search for a saddle and its ends in our DFT code, with the learned potential PET-MAD choosing the steps (213 atoms): 7,146 s on 16 vCPUs (Intel Xeon).", "r²SCAN+rVV10 single point on a slab in our DFT code, with a search for lower electronic states (182 atoms): 705 s on 16 vCPUs (AMD EPYC).", "optB88-vdW single point on a slab in our DFT code, with a search for lower electronic states (182 atoms): 253 s on 16 vCPUs (AMD EPYC).", "RPBE single point on a slab in our DFT code, with a search for lower electronic states (182 atoms): 208 s on 16 vCPUs (AMD EPYC).", "rev-vdW-DF2 single point on a slab in our DFT code, with a search for lower electronic states (182 atoms): 187 s on 16 vCPUs (Intel Xeon).", "r²SCAN+rVV10 single point on a slab in our DFT code, with a search for lower electronic states (213 atoms): 2,775 s on 32 vCPUs (Intel Xeon).", "optB88-vdW single point on a slab in our DFT code, with a search for lower electronic states (213 atoms): 178 s on 32 vCPUs (AMD EPYC).", "RPBE single point on a slab in our DFT code, with a search for lower electronic states (213 atoms): 527 s on 32 vCPUs (Intel Xeon).", "rev-vdW-DF2 force constants of an adsorbate by finite differences in our DFT code, 6 runs (213 atoms): 2,406 to 5,751 s each on 16 vCPUs (AMD EPYC, Intel Xeon)."]}